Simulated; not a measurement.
{"formula": "C16H32O4", "space_group": "P-1", "property": "spin–orbit splittings at the band edges", "method": {"name": "r²SCAN with spin–orbit coupling", "program": "dft", "known_error": "In our tests on 11 semiconductors with no atom heavier than tellurium, r²SCAN's split-off energies were typically 5% under the measured ones (in Carrier and Wei, arXiv:cond-mat/0403409), while its gaps are usually too narrow, and its spin splittings have had only one test against measurement (Sakano et al., arXiv:1205.3005)."}, "notes": ["The bands, and so the gap, were made self-consistent with spin–orbit coupling, with no atom moved.", "The crystal has an inversion, which with time reversal keeps every level twofold, so no band's spins are split.", "Coordinates of k are in the reciprocal axes of the conventional cell.", "The remaining notes are on the crystal's structure and ground state.", "In a crystal of molecules, the gap in r²SCAN+rVV10 was typically 35 to 45% narrower than by G₀W₀ in our tests."], "caution": "The crystal's structure or ground state is in some doubt; see the notes after the results.", "structure": {"cell": {"a": 5.797, "b": 7.922, "c": 9.142, "alpha": 99.62, "beta": 97.83, "gamma": 98.85}, "sites": [["C", "2i", 0.0271, 0.0679, 0.0569], ["C", "2i", 0.0698, 0.42, 0.2724], ["C", "2i", 0.0276, 0.1148, 0.6959], ["C", "2i", 0.13, 0.8941, 0.8296], ["C", "2i", 0.1643, 0.7035, 0.7948], ["C", "2i", 0.2701, 0.6531, 0.9406], ["C", "2i", 0.3349, 0.6878, 0.6814], ["C", "2i", 0.4079, 0.1872, 0.6357], ["H", "2i", -0.0507, 0.1242, 0.5821], ["H", "2i", 0.0779, 0.8378, 0.2209], ["H", "2i", 0.034, 0.5518, 0.3014], ["H", "2i", 0.1541, 0.385, 0.3745], ["H", "2i", 0.1464, 0.6549, 0.0208], ["H", "2i", 0.1944, 0.4216, 0.1928], ["H", "2i", 0.1984, 0.1534, 0.0734], ["H", "2i", 0.2592, 0.7168, 0.5745], ["H", "2i", 0.3052, 0.9766, 0.8702], ["H", "2i", 0.3081, 0.5214, 0.9161], ["H", "2i", 0.3251, 0.1912, 0.5215], ["H", "2i", 0.3715, 0.5554, 0.6606], ["H", "2i", 0.4347, 0.7414, 0.9953], ["H", "2i", 0.4596, 0.0599, 0.6362], ["H", "2i", 0.4355, 0.7111, 0.3291], ["H", "2i", 0.5035, 0.7772, 0.7232], ["O", "2i", 0.0328, 0.9368, 0.6889], ["O", "2i", 0.2517, 0.2208, 0.7399]], "relaxed_in": "r²SCAN+rVV10", "starting_structure": "a measured one from the Crystallography Open Database"}, "values": {"r²SCAN_gap_without_the_coupling_eV": 5.32, "r²SCAN_gap_with_the_coupling_eV": 5.32, "valence_top_at": "near k = (0.13, −0.38, 0.17)", "conduction_bottom_at": "zone-boundary point k = (−0.5, 0.5, 0.5)", "valence_spin_splitting_meV": 0, "valence_spin_splitting_coefficient_α_eV_Å": 0, "conduction_spin_splitting_meV": 0, "conduction_spin_splitting_coefficient_α_eV_Å": 0}, "ground_state": {"method": "r²SCAN+rVV10", "program": "dft", "energy_above_hull_meV_per_atom": 138, "magnetic_order": "none"}, "notes_on_the_results": {"notes": ["Without the coupling, neither edge is a threefold level that lies clear of the other bands, so no split-off energy is given.", "The remaining notes are on the crystal's structure and ground state.", "Its volume ends 11% smaller and its cell's a ends 7% shorter than in the measured structure from which it began. The calculation leaves out thermal and zero-point expansion."]}, "run_times": {"this_property": ["r²SCAN single point, 2 runs (52 atoms): 6 s (24 k-points) and 17 s (96 k-points) on 16 vCPUs (Intel Xeon).", "r²SCAN single point with band energies, 2 runs (52 atoms, 24 k-points): 10 s (bands at 67 k-points) and 18 s (bands at 117 k-points) on 16 vCPUs (Intel Xeon).", "r²SCAN+SOC single point with band energies (52 atoms, 24 k-points, with a search for the band edges over many further k-points): 14 s on 16 vCPUs (Intel Xeon).", "Together these used 17 vCPU-minutes."]}}